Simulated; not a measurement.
{"formula": "Ti4CAs2P", "space_group": "P-3m1", "property": "Bader charges", "method": {"name": "r²SCAN, with Bader's analysis of the density", "program": "our DFT code", "known_error": "In our tests on over 100 crystals, our DFT code's and VASP's mean charges of an element differed by 0.01 e in the median, and by about 0.3 e at most, in perchlorates, where our DFT code's match a calculation with all the electrons."}, "notes": ["Sites are numbered by element in the order of the structure's list, and are given only where an element's atoms differ by 0.05 e or more.", "A Bader charge is not an oxidation state: in a salt it's usually smaller, and in an alloy it also counts how the atoms share the space.", "Our own script averages the atoms' charges, and gives any maximum of the density on a bond between two like atoms of a non-metal or metalloid to those atoms.", "Electrons between the atoms, as in an electride, count as an atom's unless the density has a maximum there."], "structure": {"cell": {"a": 3.379, "c": 11.904}, "sites": [["Ti", "2d", "1/3", "2/3", 0.0927], ["Ti", "2d", "1/3", "2/3", 0.3818], ["C", "1a", 0, 0, 0], ["As", "2d", "1/3", "2/3", 0.76], ["P", "1b", 0, 0, 0.5]], "relaxed_in": "r²SCAN", "starting_structure": "a calculated one from the Open Quantum Materials Database"}, "values": {"mean_charges_e": {"Ti": 1.54, "C": -2.0, "As": -1.27, "P": -1.62}, "charges_of_unlike_sites_e": {"Ti1": 1.61, "Ti2": 1.47}, "mean_basin_volumes_Å3": {"Ti": 9.4, "C": 15.1, "As": 22.4, "P": 20.1}}, "ground_state": {"method": "r²SCAN", "program": "our DFT code", "energy_above_hull_meV_per_atom": 61, "magnetic_order": "none"}, "run_times": {"this_property": ["Our DFT code, r²SCAN single point with Bader charges (8 atoms, 972 k-points): 26 s on 4 vCPUs (Intel Xeon)."]}}